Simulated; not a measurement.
{"subject": "A step of wet etching: the Hf–O bond of Hf(OH)₃–OHf(OH)₃, attacked in water by water, with 4 further water molecules", "context": "The cluster is a free molecule that stands for one site of HfO₂, with no lattice to hold it. A metal starts with at most four neighbours here, fewer than it has in many solids, and so may react far more easily than its film. Its levels include its uptake of water, which is taken to be fast, so they aren't like for like with a nonmetal's. It can take up only the case's own few waters, which it shares with any second metal, so it may still have too few. The etchant is met in rinses and every aqueous bath. Clusters and etchants are crossed systematically, so this needn't be a workable etch, and one step's rate isn't a film's etch rate.", "cluster_smiles": "[OH][Hf]([OH])([OH])[O:2][Hf:1]([OH])([OH])[OH]", "etchant_smiles": "[OH2:3]", "numbered_atoms": "1 is the centre, 2 leaves it, and 3 or an atom like it attacks. Protons on N, O, S and halogens are free to move, so the names are of the starting forms.", "total_charge": 0, "method": {"search": "A learned potential (OrbMol-v2), with a correction for the solvent that we fitted to DFT, searched at random for the complexes, intermediates and saddles, with protons passing directly or by way of the other molecules. It kept only paths on which the named etchant breaks the named bond, though a water may bind the centre too, and which leave the cluster's other bonds whole. So an attack by another of the molecules, on another bond or on a capping group may be faster. It also left out structures with a further bridge to a metal, which can be much lower. Most of that search ran on a quicker network that we taught to copy the potential, which then refined the lowest. A second search tried more of the waters on each metal, and other ways of sharing them and their protons, at the minima and saddles of the likelier paths, and a third did so again at those that then seemed to decide the barrier. DFT converged those that seemed clearly lower, and ωB97M-V chose among them. B3LYP-D4 binds each of a metal's ligands about 10 kJ/mol more weakly than ωB97M-V. That, and its liking for H₃O⁺, were then allowed for in choosing those forms, the paths and the side wells. All structures are closed shells, so no path by way of radicals, or of the solid's own electrons and holes, was searched.", "structures_and_vibrations": "B3LYP-D4 in PySCF, in a C-PCM continuum of water with SMD's radii (but at least 2 Å for metals), then converged the lowest candidates, followed each saddle downhill to both its ends by relaxations in short steps, and gave the vibrations, by differences of its forces. Its basis is def2-SVP on H to F, and def2-TZVP on heavier atoms without the main groups' f functions, with diffuse functions on N, chalcogens and halogens. Every structure, vibration and energy here is from DFT or beyond. ", "energies": "Final energies are single points by PySCF, in the def2-TZVPD basis with density fitting, in SMD's continuum of water at 25 °C, with SMD18's radii for Br and I and at least 2 Å for each metal. Elements past Kr have def2's scalar-relativistic core potentials, and there is no other relativity, no spin–orbit coupling and no counterpoise correction. The second continuum is C-PCM, with 1.2 times the van der Waals radii (1.32 Å for H, and at least 2.4 Å for metals) and no surface tensions. The values in a vacuum are on the same structures. There most ions with two or more negative charges don't bind their last electrons, which only the basis holds in. CCSD(T) is a composite estimate of its basis limit in a vacuum, with ωB97M-V's solvation energy added: Hartree–Fock in quadruple zeta, MP2's correlation extrapolated from triple and quadruple zeta (both by PySCF), and Psi4's DLPNO-CCSD(T) less its local MP2 in triple zeta, with its normal cut-offs, but for a tight one on pairs and looser ones on triples. The bases are jun-cc-pV(n+d)Z for H, B to F and Al to Cl, cc-pwCVnZ for the d block, and aug-cc-pwCVnZ less its highest diffuse shell for the heavier p block, with core potentials from Cu on. The d block's outer cores and the heavier p block's d shells are correlated, and other cores are frozen. On 14 small reactions of ours, the local approximation was 0.014 eV (0.6% of their mean size) from canonical CCSD(T) on average, and at most 0.04 eV (3%), and bound every complex a little too weakly.", "charges_and_bond_orders": "Charges, Wiberg's bond orders (both in intrinsic atomic orbitals) and frontier levels are ωB97M-V's in SMD. Atoms are numbered by their lines in that point's own structure, and angles are in degrees.", "free_energies": "A free energy adds to each method's energy the zero-point and thermal terms of a rigid rotor and harmonic oscillator, with Grimme's free-rotor entropy for soft modes, at 1 mol/L. Each state is the lowest arrangement that was found for it, with no symmetry number or entropy of conformers, so values are for one bond. Changes of conformer and of hydrogen bonds, the moves of protons away from an intermediate's centre or within the reactants' and products' complexes, and a metal's uptake of water are all taken to be fast.", "barriers_and_rates": "The barrier is the largest rise in free energy along the path, from the separate reactants, their complex, or any intermediate that is reached before that rise's top. B3LYP-D4, with estimated thermal terms, judges which minima off the path are so reached. But where such a minimum seemed deep enough to raise the barrier, and its way in lay within about 30 kJ/mol of that top, ωB97M-V at 25 °C settles it for all methods. Every method's barrier is along the path that is lowest by ωB97M-V, which needn't be its own lowest. Rates are Eyring's, with no tunnelling or recrossing. The continuum is that of pure water at 25 °C at every temperature, which is a rough stand-in for a hot or concentrated bath, and its own entropy is counted in the energy. Bringing molecules together costs a gas's entropy here, so a barrier from the separate reactants probably grows too fast with temperature, by roughly 15 kJ/mol in 100 K, and these rates give no reliable activation energy."}, "known_errors": "These calculations missed their check against measurements, in every method. On 31 measured rates of molecules in water, ωB97M-V's barriers are 13 kJ/mol (17%) off on average, which is over a hundredfold in rate. It orders 49 of 53 clearly different pairs of molecules' rates rightly, but its differences are about as far off as the measured ones are large. Against 19 etch rates of Si, Ge and their compounds, each taken as one site's barrier, it's 27 kJ/mol (30%) off, and orders only 16 of 21 clear pairs rightly, so it doesn't predict selectivities. Its 22 activation energies are 30 kJ/mol (51%) too low on average. No molecule tested an oxidation, fluoride's attack on Si, or any bond of Si or Ge but Si–O, and nothing tested HfO₂, ZrO₂, a low-k film or any III–V compound but AlN. For metals, ωB97M-V's barriers are 15 kJ/mol (29%) too low on average for eight exchanges on dissolved Al and Ga. Against nine etch rates of metals' oxides they are 44 (54%) too low, and order only 8 of 14 clear pairs rightly. In our own tests, three new searches in place of the one, with an earlier and less thorough way of following them up, moved 102 barriers by 4 kJ/mol (6%) on average, 13 of them by over 10, and by at most 26. Converging and vibrating the structures again in a triple-zeta basis on every atom moved 21 smaller cases' barriers by 1.2 kJ/mol (1.4%) on average, and by at most 4. The forces leave out the grid's response. Adding it, on a finer grid, moved 34 structures' free energies by 0.3 kJ/mol on average (0.4% of a typical barrier), and by at most 3.", "separate_reactants": {"about": "The zero of every level is the cluster alone at 1 mol/L, and the etchant together with its waters at 11.1 mol/L, which is pure water's 55.3 shared among such clusters, each in the continuum. Its metal has taken up no more water there, so the other levels include any that it then binds.", "cluster": {"centre": "Hf6", "centre's_charge": 1.86, "centre's_neighbours": [{"atoms": "Hf6–O5", "group": "O(Hf), which leaves", "length_ang": 1.968, "bond_order": 0.92, "charge": -0.86, "hydrogen_bonds_accepted": 0}, {"atoms": "Hf6–O7", "group": "OH", "length_ang": 1.984, "bond_order": 0.88, "charge": -0.87, "hydrogen_bonds_accepted": 0, "angle_from_the_leaving_atom": 113}, {"atoms": "Hf6–O8", "group": "OH", "length_ang": 2.009, "bond_order": 0.8, "charge": -0.87, "hydrogen_bonds_accepted": 1, "angle_from_the_leaving_atom": 103}, {"atoms": "Hf6–O9", "group": "OH", "length_ang": 1.998, "bond_order": 0.85, "charge": -0.88, "hydrogen_bonds_accepted": 0, "angle_from_the_leaving_atom": 109}], "highest_filled_eV": -10.87, "lowest_empty_eV": 0.514}, "etchant_with_its_waters": {"molecules": "5 H₂O", "highest_filled_eV": -11.423, "imaginary_modes_counted_as_real_per_cm": ["6i"]}}, "mechanism": "hydrolysis, in which the metal's uptake of water isn't counted as a step of its own", "lowest_path_found": [{"point": "the reactants' complex", "molecules": "Hf₂H₁₄O₁₁ + H₂O", "free_energy_at_25_C_kJ_per_mol": {"ωB97M-V": -120.3, "PBE0-D3(BJ)": -90.1, "r²SCAN-D4": -113.8, "LC-ωPBE-D3(BJ)": -116.4, "ωB97M-V in C-PCM": -164.4}, "energy_without_thermal_terms_by_ωB97M-V_kJ_per_mol": -192.4, "centre": "Hf6", "centre's_charge": 1.71, "centre's_neighbours": [{"atoms": "Hf6–O5", "group": "OH(Hf), which leaves", "length_ang": 2.212, "bond_order": 0.42, "charge": -0.82, "hydrogen_bonds_accepted": 0}, {"atoms": "Hf6–O7", "group": "OH", "length_ang": 2.043, "bond_order": 0.79, "charge": -0.9, "hydrogen_bonds_accepted": 0, "angle_from_the_leaving_atom": 178}, {"atoms": "Hf6–O8", "group": "OH", "length_ang": 2.03, "bond_order": 0.8, "charge": -0.89, "hydrogen_bonds_accepted": 0, "angle_from_the_leaving_atom": 90}, {"atoms": "Hf6–O11", "group": "OH", "length_ang": 2.101, "bond_order": 0.59, "charge": -0.86, "hydrogen_bonds_accepted": 1, "angle_from_the_leaving_atom": 87}, {"atoms": "Hf6–O13", "group": "OH₂", "length_ang": 2.307, "bond_order": 0.33, "charge": -0.72, "hydrogen_bonds_accepted": 0, "angle_from_the_leaving_atom": 82}, {"atoms": "Hf6–O14", "group": "OH", "length_ang": 2.064, "bond_order": 0.69, "charge": -0.84, "hydrogen_bonds_accepted": 1, "angle_from_the_leaving_atom": 83}]}, {"point": "saddle 1", "what": "Between the two ends of its descents, Hf6–O5 breaks.", "unstable_mode_per_cm": "71i", "that_mode_mostly_changes": ["O5–Hf6"], "free_energy_at_25_C_kJ_per_mol": {"ωB97M-V": -63.4, "PBE0-D3(BJ)": -30.2, "r²SCAN-D4": -59.7, "LC-ωPBE-D3(BJ)": -56.9, "ωB97M-V in C-PCM": -105.5}, "energy_without_thermal_terms_by_ωB97M-V_kJ_per_mol": -141.0, "centre": "Hf6", "centre's_charge": 1.73, "centre's_neighbours": [{"atoms": "Hf6–O5", "group": "OH(Hf), which leaves", "length_ang": 2.912, "bond_order": 0.11, "charge": -0.85, "hydrogen_bonds_accepted": 1}, {"atoms": "Hf6–O7", "group": "OH", "length_ang": 2.027, "bond_order": 0.8, "charge": -0.89, "hydrogen_bonds_accepted": 0, "angle_from_the_leaving_atom": 77}, {"atoms": "Hf6–O8", "group": "OH₂", "length_ang": 2.348, "bond_order": 0.3, "charge": -0.74, "hydrogen_bonds_accepted": 0, "angle_from_the_leaving_atom": 56}, {"atoms": "Hf6–O10", "group": "OH₂", "length_ang": 2.341, "bond_order": 0.3, "charge": -0.69, "hydrogen_bonds_accepted": 0, "angle_from_the_leaving_atom": 125}, {"atoms": "Hf6–O11", "group": "OH", "length_ang": 2.071, "bond_order": 0.67, "charge": -0.84, "hydrogen_bonds_accepted": 1, "angle_from_the_leaving_atom": 74}, {"atoms": "Hf6–O13", "group": "OH", "length_ang": 2.096, "bond_order": 0.61, "charge": -0.86, "hydrogen_bonds_accepted": 1, "angle_from_the_leaving_atom": 81}, {"atoms": "Hf6–O14", "group": "OH", "length_ang": 2.029, "bond_order": 0.82, "charge": -0.88, "hydrogen_bonds_accepted": 0, "angle_from_the_leaving_atom": 162}]}, {"point": "the products' complex", "molecules": "2 HfH₈O₆", "free_energy_at_25_C_kJ_per_mol": {"ωB97M-V": -93.3, "PBE0-D3(BJ)": -63.1, "r²SCAN-D4": -88.9, "LC-ωPBE-D3(BJ)": -89.5, "ωB97M-V in C-PCM": -137.0}, "energy_without_thermal_terms_by_ωB97M-V_kJ_per_mol": -158.8, "centre": "Hf6", "centre's_charge": 1.72, "centre's_neighbours": [{"atoms": "Hf6–O5", "group": "OH(Hf), which leaves", "length_ang": 6.27, "bond_order": 0, "charge": -0.9, "hydrogen_bonds_accepted": 0}, {"atoms": "Hf6–O7", "group": "OH₂", "length_ang": 2.34, "bond_order": 0.3, "charge": -0.69, "hydrogen_bonds_accepted": 0}, {"atoms": "Hf6–O8", "group": "OH", "length_ang": 2.027, "bond_order": 0.8, "charge": -0.89, "hydrogen_bonds_accepted": 0}, {"atoms": "Hf6–O10", "group": "OH₂", "length_ang": 2.262, "bond_order": 0.36, "charge": -0.73, "hydrogen_bonds_accepted": 0}, {"atoms": "Hf6–O11", "group": "OH", "length_ang": 2.075, "bond_order": 0.65, "charge": -0.85, "hydrogen_bonds_accepted": 1}, {"atoms": "Hf6–O13", "group": "OH", "length_ang": 2.057, "bond_order": 0.7, "charge": -0.83, "hydrogen_bonds_accepted": 1}, {"atoms": "Hf6–O14", "group": "OH", "length_ang": 2.02, "bond_order": 0.82, "charge": -0.88, "hydrogen_bonds_accepted": 0}]}], "barrier": {"at_25_C_kJ_per_mol": {"ωB97M-V": 56.8, "PBE0-D3(BJ)": 59.9, "r²SCAN-D4": 54.1, "LC-ωPBE-D3(BJ)": 59.5, "ωB97M-V in C-PCM": 58.8}, "range_over_the_methods_kJ_per_mol": 5.8, "that_range_as_percent_of_ωB97M-V's_barrier": 10, "by_ωB97M-V_it_runs": "from the reactants' complex to saddle 1", "its_parts_by_ωB97M-V_kJ_per_mol": {"energy_in_a_vacuum": 81.9, "the_continuum": -30.5, "zero_point_energy": 1.4, "thermal_enthalpy": -3.1, "minus_T_times_entropy": 7.1}, "the_same_rise_by_the_structures'_B3LYP-D4_kJ_per_mol": 65.4}, "rates": [{"celsius": 25, "barrier_by_ωB97M-V_kJ_per_mol": 56.8, "log10_of_the_rate_per_second_in_pure_water": {"ωB97M-V": 2.8, "PBE0-D3(BJ)": 2.3, "r²SCAN-D4": 3.3, "LC-ωPBE-D3(BJ)": 2.4, "ωB97M-V in C-PCM": 2.5}}, {"celsius": 80, "barrier_by_ωB97M-V_kJ_per_mol": 57.7, "log10_of_the_rate_per_second_in_pure_water": {"ωB97M-V": 4.3, "PBE0-D3(BJ)": 3.9, "r²SCAN-D4": 4.7, "LC-ωPBE-D3(BJ)": 3.9, "ωB97M-V in C-PCM": 4.0}}, {"celsius": 160, "barrier_by_ωB97M-V_kJ_per_mol": 59.0, "log10_of_the_rate_per_second_in_pure_water": {"ωB97M-V": 5.8, "PBE0-D3(BJ)": 5.5, "r²SCAN-D4": 6.2, "LC-ωPBE-D3(BJ)": 5.5, "ωB97M-V in C-PCM": 5.6}}], "net_reaction": {"about": "That bond's reaction with the neutral reagent, between separate molecules in the continuum with no explicit water, each at 1 mol/L but for water, which is pure. Against eight measured equilibria, ωB97M-V's net reactions are 28 kJ/mol (109%) too favourable for the four in which HF replaces a borate's OH, and 6 (47%) off on average for the rest.", "smiles": "O + [OH][Hf]([OH])([OH])[O][Hf]([OH])([OH])[OH] >> [OH][Hf]([OH])([OH])[OH] + [OH][Hf]([OH])([OH])[OH]", "free_energy_at_25_C_kJ_per_mol": {"ωB97M-V": 4.7, "PBE0-D3(BJ)": 6.4, "r²SCAN-D4": 6.4, "LC-ωPBE-D3(BJ)": 4.1, "CCSD(T)": 12.6, "ωB97M-V in C-PCM": 1.8}, "energy_without_thermal_terms_by_ωB97M-V_kJ_per_mol": 36.6}, "starts_in_the_search": 12499, "series": ["M(OH)₃–OM(OH)₃, in which what changes is the element M", "Hf(OH)₃ bound to a metal through O, in which what changes is the group that leaves", "Hf(OH)₃–OHf(OH)₃ with each etchant"], "structures_ang": {"the separate cluster": ["O -1.800 1.002 2.934", "Hf -0.548 -0.175 1.911", "O -1.511 -1.560 0.855", "O 0.728 -0.978 3.224", "O 0.408 0.819 0.498", "Hf 0.603 0.547 -1.441", "O 2.437 0.015 -1.981", "O -0.698 -0.933 -1.832", "O 0.066 2.229 -2.377", "H -2.575 1.449 2.565", "H -1.360 -1.530 -0.115", "H 1.362 -1.684 3.034", "H 3.184 -0.222 -1.414", "H -0.691 -1.492 -2.621", "H 0.396 2.512 -3.241"], "the reactants' complex": ["O -2.938 1.066 2.299", "Hf -1.936 0.002 0.904", "O -3.107 -1.634 0.983", "O -2.677 0.769 -0.840", "O -0.355 -0.881 -0.263", "Hf 1.852 -0.846 -0.413", "O 3.886 -0.744 -0.559", "O 1.827 -2.657 -1.331", "O -0.611 -0.861 2.547", "O -0.778 1.466 -2.650", "O 1.749 1.225 -0.076", "O -0.468 1.722 1.028", "O 1.390 -0.064 -2.533", "O 1.728 -1.387 1.575", "H -2.681 1.907 2.699", "H -3.161 -2.273 1.706", "H -3.443 1.360 -0.860", "H 4.364 0.049 -0.280", "H 1.838 -2.903 -2.264", "H 0.342 -1.073 2.252", "H -1.477 1.227 -1.980", "H 1.283 -0.745 -3.215", "H -0.723 -1.466 -0.943", "H 1.966 1.870 -0.763", "H -0.540 2.383 -2.449", "H -0.309 2.111 1.900", "H -0.550 -0.363 3.377", "H 0.571 0.518 -2.584", "H 0.455 1.577 0.583", "H 2.504 -1.357 2.152"], "saddle 1": ["O -3.107 -1.359 1.815", "Hf -1.600 -1.939 0.590", "O -0.242 -0.906 2.098", "O -1.312 -3.781 1.425", "O -1.237 -0.138 -0.477", "Hf 1.212 1.407 -0.787", "O 0.079 2.002 -2.359", "O -0.676 2.151 0.394", "O 0.399 -2.407 -0.355", "O 1.543 3.593 -0.018", "O 1.618 -0.486 -1.521", "O -2.775 -2.604 -0.923", "O 1.541 0.642 1.136", "O 3.048 2.002 -1.412", "H -2.995 -0.962 2.689", "H -0.669 -0.455 2.841", "H 0.772 4.179 0.058", "H -0.885 2.018 -2.417", "H -0.551 2.190 1.355", "H 0.920 -1.662 -0.828", "H -1.167 1.286 0.201", "H 0.485 -0.273 1.738", "H -1.585 -0.084 -1.378", "H 1.664 -0.613 -2.479", "H 2.233 4.097 -0.478", "H -3.133 -2.032 -1.615", "H 1.033 -3.013 0.055", "H 2.406 0.229 1.273", "H -0.600 -4.403 1.228", "H 3.581 1.323 -1.848"], "the products' complex": ["O 1.952 -0.186 -0.721", "Hf 1.126 0.558 -2.519", "O 2.748 1.749 -2.749", "O -0.550 -0.900 -2.056", "O 0.004 1.636 -3.844", "Hf -1.258 -0.489 1.919", "O -0.028 -0.169 3.883", "O -1.491 -2.326 2.741", "O -0.024 1.833 -1.033", "O 0.650 -1.377 1.089", "O -0.291 1.293 1.477", "O 1.642 -0.941 -3.794", "O -2.035 -0.777 0.036", "O -2.920 0.352 2.698", "H 2.675 0.306 -0.307", "H 3.569 1.617 -2.256", "H -0.425 -1.836 -2.272", "H -0.316 -0.655 4.672", "H -0.865 -2.861 3.245", "H -0.816 2.315 -1.312", "H 0.715 -2.333 0.946", "H -1.144 -0.854 -1.227", "H -0.485 2.452 -3.678", "H 0.485 1.634 1.943", "H 1.192 -0.902 0.342", "H 0.150 0.740 4.174", "H -0.127 1.619 -0.041", "H -2.941 -0.511 -0.176", "H 2.429 -0.872 -4.352", "H -3.621 -0.115 3.172"]}, "run_times": ["search by a learned potential (OrbMol-v2) plus a model of solvation (30 atoms): 612 s on 32 vCPUs (AMD EPYC).", "convergence of saddles, with the descents to their ends, by B3LYP-D4 in C-PCM water, in PySCF, 2 runs (30 atoms): 928 to 1,090 s each on 16 vCPUs (AMD EPYC, Intel Xeon).", "relaxation of the lowest candidates by B3LYP-D4 in C-PCM water, in PySCF, 3 runs (30 atoms): 526 to 758 s each on 16 vCPUs (AMD EPYC, Intel Xeon).", "search by a learned potential (OrbMol-v2) plus a model of solvation, 5 runs (15 to 30 atoms): 150 to 1,012 s each on 16 vCPUs (AMD EPYC, Intel Xeon).", "vibrations by B3LYP-D4 in C-PCM water, in PySCF, 4 runs (30 atoms): 1,089 to 1,295 s each on 32 vCPUs (AMD EPYC).", "def2-TZVPD single points in PySCF, in four functionals in SMD water, and in ωB97M-V also in C-PCM and a vacuum, 5 runs (30 atoms): 811 to 1,239 s each on 8 vCPUs (AMD EPYC, Intel Xeon).", "relaxation of the lowest candidates by B3LYP-D4 in C-PCM water, in PySCF (15 atoms): 427 s on 8 vCPUs (AMD EPYC).", "vibrations by B3LYP-D4 in C-PCM water, in PySCF (15 atoms): 311 s on 16 vCPUs (AMD EPYC).", "relaxation of the lowest candidates by B3LYP-D4 in C-PCM water, in PySCF, 3 runs (3 to 15 atoms): 17 to 189 s each on 4 vCPUs (AMD EPYC).", "vibrations by B3LYP-D4 in C-PCM water, in PySCF, 3 runs (3 to 15 atoms): 7 to 242 s each on 4 vCPUs (AMD EPYC).", "search by a learned potential (OrbMol-v2) plus a model of solvation, 2 runs (3 to 9 atoms): 10 to 290 s each on 4 vCPUs (AMD EPYC).", "def2-TZVPD single points in PySCF, in four functionals in SMD water, and in ωB97M-V also in C-PCM and a vacuum, 4 runs (3 to 15 atoms): 18 to 422 s each on 4 vCPUs (AMD EPYC)."]}